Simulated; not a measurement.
{"formula": "BaY2CuO5", "space_group": "Pnma", "property": "the electronic and static permittivities, Born charges and optical vibrations at Γ", "method": {"name": "the dielectric response, starting from the crystal as relaxed in PBE+D3", "program": "our DFT code", "run_in": "PBE+D3", "as_run": ["Our DFT code calculated the response to a field and the vibrations at Γ by perturbation theory in PBE+D3, for the relaxed crystal, in its magnetic order and averaged over that order's domains."], "by_quantity": ["birefringence: PBE+D3, of the electrons alone, at long wavelengths; in size", "refractive index: PBE+D3, of the electrons alone, at long wavelengths"], "in_general": "Perturbation theory gives the electronic permittivity and, except in most magnets, the Born charges. Where it can't take the ground state's functional, another stands in. Harmonic vibrations give the ions' part. Against measurements, r²SCAN's electronic permittivity was typically 5% off (HSE06's 2%), at worst 31% high or 66% low, and the top frequency 3%. Across 120 crystals, r²SCAN's static permittivity was typically 4% off below 20, and 21% above. Our DFT code gives the electrons' response and force constants. A repeat uses VASP. Our own scripts take slopes where runs give only forces or Berry phases, impose symmetry and sum rules, find the modes, and apply Gonze and Lee's formulas.", "caveats": ["In our tests r²SCAN's ε∞ was 7% above measurement in GaAs, but 29% in Cu₂O, whose band edge has d states."]}, "notes": ["Our DFT code calculated the response to a field and the vibrations at Γ by perturbation theory in PBE+D3, for the relaxed crystal, in its magnetic order and averaged over that order's domains."], "caution": "Some of these results are doubtful; see the notes after them.", "values": {"electronic_permittivity": 6.31, "static_permittivity": 20.9, "refractive_index": 2.512, "birefringence": 0.469, "lowest_optical_vibration_at_Γ_in_cm⁻¹": 65, "highest_vibration_at_Γ_without_the_longitudinal_shift_in_cm⁻¹": 587, "highest_vibration_at_Γ_with_the_longitudinal_shift_in_cm⁻¹": 589}, "structure": {"cell": {"a": 12.149, "b": 5.657, "c": 7.152}, "sites": [["Ba", "4c", 0.0948, 0.25, 0.0694], ["Y", "4c", 0.2124, 0.25, 0.6144], ["Y", "4c", 0.4259, 0.25, 0.8965], ["Cu", "4c", 0.3392, 0.25, 0.2828], ["O", "4c", 0.4008, 0.25, 0.5819], ["O", "8d", 0.0671, 0.5062, 0.6641], ["O", "8d", 0.2273, 0.0039, 0.3555]], "relaxed_in": "PBE+D3", "starting_structure": "a measured one from the Crystallography Open Database"}, "notes_on_the_results": {"notes": ["Electronic permittivity ε∞, with the ions held: 6.92 along a, 7.15 along b and 4.86 along c, with a mean of 6.31. Well below the gap and above the vibrations, the mean gives a refractive index of 2.512, and the birefringence is 0.469. In PBE+D3, whose gaps are usually too narrow, the least direct gap is only 0.88 eV, so the index and the figures that follow from it may be too large. In our tests r²SCAN's ε∞ was 7% above measurement in GaAs, but 29% in Cu₂O, whose band edge has d states.", "Born charges in e, as means over directions, with their range over an element's sites: Ba +2.84, Y +3.68 to +4.15, Cu +1.50, O −2.64 to −2.37.", "Static permittivity, with the ions free and the cell held: 20.3 along a, 21.8 along b and 20.7 along c, with a mean of 20.9. Of the 14.6 that the ions add to the mean, 1.97 comes from the vibration at 294 cm⁻¹ (kinetic energy 69% O and 27% Y), 1.37 from that at 94 cm⁻¹ (78% Ba) and 1.27 from that at 210 cm⁻¹ (69% O and 21% Y). The lowest vibration that adds 0.1 or more is at 93 cm⁻¹ (52% Ba and 32% O), and adds 1.25. The polar vibrations' mean frequency, weighted by what each adds and taken over inverse squares, is 156 cm⁻¹.", "Optical vibrations at Γ, without the longitudinal shift, run from 65 to 587 cm⁻¹, and number 105. The lowest one's kinetic energy is 80% Ba and 14% Y, and the highest one's 100% O. With the field that a long polar wave brings, the highest frequency in any direction is 589 cm⁻¹."], "on_the_method": {"caveats": ["In PBE+D3, whose gaps are usually too narrow, the least direct gap is only 0.88 eV, so the index and the figures that follow from it may be too large."]}}, "run_times": {"this_calculation": ["Our DFT code, PBE+D3 DFPT Γ-point phonons, permittivity and Born charges with their ground state (72 atoms, 32 k-points, 144-point k-mesh for the field's response in a reduced basis, spin-polarised): 13 h on 32 vCPUs (AMD EPYC)."]}}